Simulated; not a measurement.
{"formula": "Y2Rh2In", "space_group": "Immm", "property": "surface energy and work function", "of": {"face": "(0 0 1)", "termination": "Y, with Rh2In at 1.68 Å beneath it as cut"}, "method": {"name": "r²SCAN on a slab", "program": "dft", "known_error": "In our r²SCAN tests, work functions were 0.2 eV too low on average and up to 0.7 (37 faces of 16 crystals), and five elements' mean surface energies within 21% of measurement; compounds' are untested."}, "notes": ["The surface stress is rough: in our test on one face of a metal, it went from 0.8 to 1.9 N/m with the mesh and the thickness.", "The cut breaks 15.5 Y–In (3.27 Å) and 15.5 Y–Rh (2.91 Å) bonds per nm², for the two new faces together.", "The slab is bare and stoichiometric. A learned potential (PET-OMat) chose its cut and starting positions, from which r²SCAN relaxed it. A reconstruction may have been missed, and no other thickness was tried."], "caution": "The crystal's structure or ground state is in some doubt; see the notes after the results.", "structure": {"cell": {"a": 4.394, "b": 5.887, "c": 8.218}, "sites": [["Y", "4i", 0, 0, 0.2953], ["Rh", "4g", 0, 0.2739, 0], ["In", "2b", 0, 0.5, 0.5]], "relaxed_in": "r²SCAN", "starting_structure": "a calculated one from the Alexandria database", "slab": {"atoms": 20, "thickness_A": 16.4, "surface_cell": {"a": 4.39, "b": 5.89, "gamma": 90.0}}}, "values": {"surface_energy_J_per_m2": 1.29, "work_function_eV": 2.7, "tensile_surface_stress_averaged_over_directions_N_per_m": 2.0, "outer_atoms_move_out_from_slab_middle_A": {"Y": -0.26}}, "ground_state": {"method": "r²SCAN", "program": "dft", "energy_above_hull_meV_per_atom": 9, "magnetic_order": "none"}, "notes_on_the_results": {"notes": ["The remaining notes are on the crystal's structure and ground state.", "Learned potentials relaxed some other structures of this formula and put them higher, and DFT didn't calculate them, so one may still be lower."]}, "run_times": {"this_property": ["The learned potential PET-OMat, first guess at the structure, which DFT may not use (5 atoms): 8 s on 4 vCPUs (AMD EPYC).", "The learned potential PET-OMat, screening and relaxations of candidate slabs, 3 runs (at most 112 atoms): from 30 s (1 face) to 2.4 min (12 faces) on 16 vCPUs (AMD EPYC), summing to 3.4 min.", "r²SCAN relaxation in a fixed cell, 4 runs (cell with vacuum): from 17 s (15 atoms, 81 k-points, 4 steps) to 63 s (30 atoms, 35 k-points, 6 steps) on 16 vCPUs (AMD EPYC), summing to 2.7 min.", "r²SCAN single point, 6 runs: from 22 s (15 atoms, 169 k-points, cell with vacuum) to 64 s (30 atoms, 70 k-points, cell with vacuum) on 16 vCPUs, summing to 4.0 min.", "r²SCAN single point, 2 runs (5 atoms): 48 s (2,000 k-points) and 58 s (2,080 k-points) on 4 vCPUs (AMD EPYC).", "Together these used 2.8 vCPU-hours.", "These runs were for 4 cuts of its faces together."]}}